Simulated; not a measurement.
{"formula": "LaYCo2", "space_group": "Amm2", "property": "electric field gradients and quadrupole couplings", "method": {"name": "r²SCAN", "program": "dft", "known_error": "In our tests on 74 crystals, none a known magnet or with a U, 83 quadrupole couplings lay typically 10% from the measured ones, but small ones can be far off, and in four salts with nearly degenerate d orbitals Fe's Mössbauer splittings were mostly 1.6 to 3 times too large."}, "notes": ["The gradients are for atoms at rest. Vzz is the tensor's principal value of largest size. A coupling is the size of eQVzz/h, for the isotope's tabulated quadrupole moment Q (Stone, IAEA, INDC(NDS)-0833, 2021). A site's number counts its element's sites in the structure's order.", "The gradients are those of the magnetic state, whose order, uneven filling of the orbitals or slight distortion can give a site a gradient or an asymmetry that the structure's symmetry forbids. Where it makes a site's atoms differ, the largest is given. An NQR line leaves out the hyperfine field of that order, which would split it.", "The remaining notes are on the crystal's structure and ground state.", "r²SCAN puts the magnetic metals Cr, Fe and Co too low in energy beside many of their compounds, so one that has been made can seem unstable, most of all where that element is among its competing phases.", "r²SCAN can give a metal moments that are too large, or that the real one lacks, and can choose the wrong order."], "caution": "Some of these results are doubtful; see the notes after them.", "values": {"sites": {"La": {"Vzz_1e21_V_per_m2": 7.45, "asymmetry": 0.43, "isotope": "139La", "quadrupole_coupling_size_MHz": 37.1, "highest_NQR_line_MHz": 7.81}, "Y": {"Vzz_1e21_V_per_m2": 3.6, "asymmetry": 0.5}, "Co1": {"Vzz_1e21_V_per_m2": -3.48, "asymmetry": 0.08, "Vzz_axis": "along c", "isotope": "59Co", "quadrupole_coupling_size_MHz": 35.3, "highest_NQR_line_MHz": 7.56}, "Co2": {"Vzz_1e21_V_per_m2": -2.64, "asymmetry": 0.8, "Vzz_axis": "at 61° to its shortest bond (to Co)", "isotope": "59Co", "quadrupole_coupling_size_MHz": 26.8, "highest_NQR_line_MHz": 5.36}}}, "structure": {"cell": {"a": 3.932, "b": 4.132, "c": 11.305}, "sites": [["La", "2a", 0, 0, 0], ["Y", "2b", 0.5, 0, 0.2769], ["Co", "2a", 0, 0, 0.7012], ["Co", "2b", 0.5, 0, 0.604]], "relaxed_in": "r²SCAN", "starting_structure": "a calculated one from the Alexandria database"}, "ground_state": {"method": "r²SCAN", "program": "dft", "energy_above_hull_meV_per_atom": 90, "magnetic_order": "antiferromagnetic"}, "notes_on_the_results": {"notes": ["By Löwdin's projections, Co1's d orbitals hold 7.83 electrons, and dxy + dx²−y² − (dxz + dyz)/2 − dz² is −0.15, with z along the axis of Vzz; Co2's d orbitals hold 7.84 electrons, and dxy + dx²−y² − (dxz + dyz)/2 − dz² is −0.06, with z along the axis of Vzz. These counts move charge from anions to cations, so they compare only between sites with like neighbours, and to about 0.03 electron. A positive imbalance makes Vzz more positive, but uneven p orbitals, which aren't counted, often outweigh it.", "At La and Y, a coarser mesh of k-points may change the gradient by up to a quarter, or by 0.04 × 10²¹ V/m² where it is small.", "The remaining notes are on the crystal's structure and ground state.", "In its magnetic order, a distortion strains the crystal by up to 0.6% and shifts atoms by up to 0.03 Å, which is averaged out in the structure that is given."]}, "run_times": {"this_property": ["r²SCAN single point with electric field gradients, 2 runs (8 atoms, spin-polarised): 76 s (1,008 k-points) and 2.4 min (2,244 k-points) on 16 vCPUs (AMD EPYC).", "r²SCAN single point (8 atoms, 480 k-points, spin-polarised): 53 s on 16 vCPUs (AMD EPYC).", "Together these used 73 vCPU-minutes."]}}